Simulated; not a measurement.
{"formula": "Mg3Mn5O4(BO3)4", "space_group": "P1", "property": "Bader charges", "method": {"name": "r²SCAN+U (U = 1.7 eV on Mn), with Bader's analysis of the density", "program": "our DFT code", "known_error": "In our tests on over 100 crystals, our DFT code's and VASP's mean charges of an element differed by 0.01 e in the median, and by about 0.3 e at most, in perchlorates, where our DFT code's match a calculation with all the electrons."}, "notes": ["Sites are numbered by element in the order of the structure's list, and are given only where an element's atoms differ by 0.05 e or more.", "A Bader charge is not an oxidation state: in a salt it's usually smaller, and in an alloy it also counts how the atoms share the space.", "Our own script averages the atoms' charges, and gives any maximum of the density on a bond between two like atoms of a non-metal or metalloid to those atoms.", "The remaining notes are on the crystal's structure and ground state.", "In our tests on oxides, the gap in r²SCAN with a U missed measured ones by 0.5 eV on average, and was about as often too wide as too narrow.", "r²SCAN+U can choose the wrong magnetic order, or give one to a crystal that really has none."], "caution": "The crystal's structure or ground state is in some doubt; see the notes after the results.", "structure": {"cell": {"a": 3.191, "b": 9.284, "c": 9.379, "alpha": 90.12, "beta": 85.72, "gamma": 89.83}, "sites": [["Mg", "1a", 0, 0, 0], ["Mg", "1a", 0.003, 0.1344, 0.5006], ["Mg", "1a", 0.5131, 0.5002, 0.2928], ["Mn", "1a", 0.0148, 0.3774, 0.0182], ["Mn", "1a", 0.0182, 0.7555, 0.5119], ["Mn", "1a", 0.5027, 0.8811, 0.2784], ["Mn", "1a", 0.4998, 0.2534, 0.7788], ["Mn", "1a", 0.507, 0.6325, 0.793], ["B", "1a", 0.5308, 0.1844, 0.2352], ["B", "1a", 0.5324, 0.9506, 0.7329], ["B", "1a", 0.9848, 0.6856, 0.0639], ["B", "1a", 0.9871, 0.4473, 0.5554], ["O", "1a", 0.0171, 0.5563, 0.1376], ["O", "1a", 0.0217, 0.5776, 0.6289], ["O", "1a", 0.031, 0.2047, 0.9127], ["O", "1a", 0.0377, 0.9306, 0.4104], ["O", "1a", 0.4776, 0.4275, 0.8853], ["O", "1a", 0.4838, 0.7053, 0.3803], ["O", "1a", 0.4982, 0.0567, 0.1572], ["O", "1a", 0.4986, 0.0784, 0.6565], ["O", "1a", 0.5235, 0.9522, 0.8763], ["O", "1a", 0.5263, 0.1809, 0.378], ["O", "1a", 0.5624, 0.3149, 0.1614], ["O", "1a", 0.5699, 0.8218, 0.6563], ["O", "1a", 0.9577, 0.8165, 0.1366], ["O", "1a", 0.9561, 0.3194, 0.6327], ["O", "1a", 0.9903, 0.4484, 0.4124], ["O", "1a", 0.9847, 0.6861, 0.9209]], "relaxed_in": "r²SCAN+U (U = 1.7 eV on Mn)", "starting_structure": "a calculated one from the Materials Project"}, "values": {"mean_charges_e": {"Mg": 1.77, "Mn": 1.79, "B": 2.41, "O": -1.49}, "charges_of_unlike_sites_e": {"Mn1": 1.83, "Mn2": 1.83, "Mn3": 1.84, "Mn4": 1.82, "Mn5": 1.61, "O1": -1.56, "O2": -1.51, "O3": -1.26, "O4": -1.26, "O5": -1.22, "O6": -1.26, "O7": -1.56, "O8": -1.56, "O9": -1.66, "O10": -1.66, "O11": -1.55, "O12": -1.51, "O13": -1.55, "O14": -1.56, "O15": -1.66, "O16": -1.57}, "mean_basin_volumes_Å3": {"Mg": 4.7, "Mn": 8.4, "B": 1.6, "O": 13.4}}, "ground_state": {"method": "r²SCAN+U", "program": "our DFT code", "energy_above_hull_meV_per_atom": 0, "magnetic_order": "ferrimagnetic", "kind_of_order_is_decided_in_this_method": false}, "notes_on_the_results": {"notes": ["The remaining notes are on the crystal's structure and ground state.", "The magnetic order is undecided, since the lowest states are too close to rank with confidence."]}, "run_times": {"this_property": ["Our DFT code, r²SCAN+U single point with Bader charges (28 atoms, 144 k-points, spin-polarised): 1.9 min on 16 vCPUs (AMD EPYC)."]}}